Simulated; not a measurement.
{"material": "amorphous Si₀.₉Hf₀.₁O₂ on 3C-SiC", "family": "amorphous insulators on silicon, germanium and other cubic channels", "design": {"channel": "3C-SiC", "host": "Si", "guest": "Hf", "share": 0.1, "nitrogen": 0}, "what": "one periodic stack of amorphous Si₀.₉Hf₀.₁O₂ and 3C-SiC(001), with two interfaces", "formula": "Hf3C60O80Si97", "method": "A stack is periodic, with two abrupt interfaces on 3C-SiC(001), and has no native oxide, interlayer, hydrogen or fixed charge. Both of the channel's faces end in Si. The insulator has just enough extra anions to take the electrons of the faces' cut bonds. The insulator was melted and quenched between the faces by the learned potential PET-MAD, with every mass set to 25 u, under restraints that keep the channel whole, its back bonds free of anions, the anions apart and the film unpolarised. Then r²SCAN relaxed it for up to about eight steps at one k-point, with the channel's inner planes held, and lined up the two sides by the potentials at their atoms. The insulator's edges are medians over 6 cells of the glass alone, which PET-MAD quenched and r²SCAN relaxed. They are from PBE0 with 1/ε∞ of exact exchange, in one snapshot of PET-MAD's zero-point and 300 K vibrations. The channel's edges are HSE06's at r²SCAN's lattice, with the valence edge raised as spin–orbit coupling raises r²SCAN's. The code is our DFT code, but for the channel's lattice and spin–orbit shift and the glass's ε∞, which are VASP's.", "check_against_measurements": {"summary": "This method failed its check, against internal photoemission from one group on 12 channels and photoemission from seven groups on silicon. Between channels, a change in the insulator's conduction edge over the channel's valence edge was 0.68 eV off (root mean square), where 0.5 was allowed and predicting no change gives 0.70. A change of insulator was 0.69 eV off for electrons, against 0.64, and 0.87 for holes, against 0.92. Without silica, both were about twice as far off as predicting no change. Against internal photoemission, the conduction edges of insulators other than silica lay 0.5 eV too low on silicon, on average, and 0.5 eV too high on germanium. Barriers for holes were 0.7 eV too high on average, and Al₂O₃'s and HfO₂'s on silicon 0.9 to 2.3 eV too high. Nine of the alloy channels weren't compared, SiGe among them. The channel's gap, which the barrier for electrons subtracts, is unchecked, as are the density, the permittivity and the bonds.", "properties": {}}, "caveats": ["The potential feels no long-range field, and it sets where the ions near the interface end up, and so the interface's dipole. Melting eight pairs again in r²SCAN moved their mean barriers by up to 0.7 eV, and the standard errors leave that out.", "A stack has a gap if r²SCAN gives it over 0.3 eV at its one k-point. The others are averaged in, and the mean is unsound if they are the majority.", "By our own rule, a cell is partly crystallised if its cations' strongest Bragg peak is over half a perfect crystal's. Glassy ones have 0.15 to 0.4 of it, and some lie between.", "The hybrid's gaps of these glasses can miss those of real films by about 2 eV either way. Silica's is 9.9 eV against a measured 8.9 (Afanas'ev and Stesmans, 2000)."], "against_photoemission": "This very pair wasn't compared. In the check's SiO₂ on 3C-SiC, the insulator's conduction edge over the channel's valence edge is within 0.1 eV of one group's measured value, and the barrier for holes is 1.09 eV above what follows from that group's gap of the insulator. This design may miss by another amount.", "this_stack": {"electron_barrier_ev": 2.335, "hole_barrier_ev": 4.576, "r2scan_gap_at_one_k_point_ev": 2.664}, "mean_of_all_stacks": {"electron_barrier_ev": 3.286, "hole_barrier_ev": 3.625, "percent_with_a_gap": 100.0}, "partly_crystallised": false, "strongest_bragg_peak_of_the_cations": 0.242, "mean_atom_of_the_channel_faces": {"bonds_to_insulator_anions": 2.0, "bonds_to_insulator_cations": 0.0, "bonds_along_the_face": 0.0, "share_with_under_four_bonds": 0.0}, "largest_force_left_ev_angstrom": 0.072, "quench_ps": 13.8, "structure_from_learned_potential": {"lattice_angstrom": [[8.708, 4.354, 0.0], [-4.354, 8.708, 0.0], [0.0, 0.0, 32.405]], "sites_fractional": [["Si", 0.0031, 0.004, 0.401], ["Si", 0.2995, 0.1023, 0.4017], ["Si", 0.1616, 0.3969, 0.4022], ["Si", 0.5262, 0.498, 0.4075], ["Si", 0.4265, 0.8295, 0.4088], ["Si", 0.7165, 0.9061, 0.4], ["Si", 0.5949, 0.1997, 0.4013], ["Si", 0.8827, 0.2954, 0.4], ["Si", 0.7999, 0.6014, 0.398], ["Si", 0.0773, 0.6937, 0.4061], ["C", 0.2451, 0.2556, 0.3707], ["C", 0.3547, 0.9528, 0.3693], ["C", 0.446, 0.6528, 0.3772], ["C", 0.5488, 0.3531, 0.3695], ["C", 0.6518, 0.0524, 0.3683], ["C", 0.7536, 0.7537, 0.367], ["C", 0.845, 0.4479, 0.3669], ["C", 0.9469, 0.1495, 0.3679], ["C", 0.0528, 0.8482, 0.3708], ["C", 0.1381, 0.5526, 0.3697], ["Si", 0.0985, 0.2005, 0.3355], ["Si", 0.2033, 0.8978, 0.3367], ["Si", 0.2975, 0.6013, 0.339], ["Si", 0.3972, 0.3036, 0.3367], ["Si", 0.5017, 0.0011, 0.3352], ["Si", 0.5978, 0.7013, 0.3369], ["Si", 0.6964, 0.3993, 0.3346], ["Si", 0.7995, 0.1001, 0.3347], ["Si", 0.9038, 0.801, 0.335], ["Si", 0.9959, 0.4998, 0.3346], ["C", 0.15, 0.05, 0.3023], ["C", 0.45, 0.15, 0.3023], ["C", 0.35, 0.45, 0.3023], ["C", 0.65, 0.55, 0.3023], ["C", 0.55, 0.85, 0.3023], ["C", 0.85, 0.95, 0.3023], ["C", 0.75, 0.25, 0.3023], ["C", 0.05, 0.35, 0.3023], ["C", 0.95, 0.65, 0.3023], ["C", 0.25, 0.75, 0.3023], ["Si", 0.0, 0.0, 0.2687], ["Si", 0.3, 0.1, 0.2687], ["Si", 0.2, 0.4, 0.2687], ["Si", 0.5, 0.5, 0.2687], ["Si", 0.4, 0.8, 0.2687], ["Si", 0.7, 0.9, 0.2687], ["Si", 0.6, 0.2, 0.2687], ["Si", 0.9, 0.3, 0.2687], ["Si", 0.8, 0.6, 0.2687], ["Si", 0.1, 0.7, 0.2687], ["C", 0.25, 0.25, 0.2351], ["C", 0.35, 0.95, 0.2351], ["C", 0.45, 0.65, 0.2351], ["C", 0.55, 0.35, 0.2351], ["C", 0.65, 0.05, 0.2351], ["C", 0.75, 0.75, 0.2351], ["C", 0.85, 0.45, 0.2351], ["C", 0.95, 0.15, 0.2351], ["C", 0.05, 0.85, 0.2351], ["C", 0.15, 0.55, 0.2351], ["Si", 0.1, 0.2, 0.2015], ["Si", 0.2, 0.9, 0.2015], ["Si", 0.3, 0.6, 0.2015], ["Si", 0.4, 0.3, 0.2015], ["Si", 0.5, 1.0, 0.2015], ["Si", 0.6, 0.7, 0.2015], ["Si", 0.7, 0.4, 0.2015], ["Si", 0.8, 0.1, 0.2015], ["Si", 0.9, 0.8, 0.2015], ["Si", 1.0, 0.5, 0.2015], ["C", 0.15, 0.05, 0.168], ["C", 0.45, 0.15, 0.168], ["C", 0.35, 0.45, 0.168], ["C", 0.65, 0.55, 0.168], ["C", 0.55, 0.85, 0.168], ["C", 0.85, 0.95, 0.168], ["C", 0.75, 0.25, 0.168], ["C", 0.05, 0.35, 0.168], ["C", 0.95, 0.65, 0.168], ["C", 0.25, 0.75, 0.168], ["Si", 0.0, 0.0, 0.1344], ["Si", 0.3, 0.1, 0.1344], ["Si", 0.2, 0.4, 0.1344], ["Si", 0.5, 0.5, 0.1344], ["Si", 0.4, 0.8, 0.1344], ["Si", 0.7, 0.9, 0.1344], ["Si", 0.6, 0.2, 0.1344], ["Si", 0.9, 0.3, 0.1344], ["Si", 0.8, 0.6, 0.1344], ["Si", 0.1, 0.7, 0.1344], ["C", 0.25, 0.25, 0.1008], ["C", 0.35, 0.95, 0.1008], ["C", 0.45, 0.65, 0.1008], ["C", 0.55, 0.35, 0.1008], ["C", 0.65, 0.05, 0.1008], ["C", 0.75, 0.75, 0.1008], ["C", 0.85, 0.45, 0.1008], ["C", 0.95, 0.15, 0.1008], ["C", 0.05, 0.85, 0.1008], ["C", 0.15, 0.55, 0.1008], ["Si", 0.0993, 0.2001, 0.0677], ["Si", 0.195, 0.8994, 0.0658], ["Si", 0.2986, 0.6001, 0.0668], ["Si", 0.4053, 0.3004, 0.066], ["Si", 0.5013, 0.0013, 0.0672], ["Si", 0.5986, 0.6981, 0.0677], ["Si", 0.6957, 0.3997, 0.0666], ["Si", 0.8015, 0.0998, 0.0679], ["Si", 0.9052, 0.7996, 0.0661], ["Si", 0.0012, 0.4999, 0.0679], ["C", 0.1478, 0.0522, 0.0323], ["C", 0.4585, 0.1508, 0.0307], ["C", 0.3525, 0.4507, 0.0339], ["C", 0.6444, 0.5504, 0.0323], ["C", 0.5484, 0.8486, 0.0356], ["C", 0.856, 0.9516, 0.0327], ["C", 0.7498, 0.2486, 0.0351], ["C", 0.0502, 0.3509, 0.0352], ["C", 0.9536, 0.6461, 0.0324], ["C", 0.2423, 0.7493, 0.031], ["Si", 0.9911, 0.0339, 0.9972], ["Si", 0.3025, 0.1, 0.0008], ["Si", 0.2064, 0.3838, 0.0026], ["Si", 0.4857, 0.5241, 0.997], ["Si", 0.3961, 0.8119, 0.0017], ["Si", 0.7039, 0.8851, 0.0036], ["Si", 0.6253, 0.1712, 0.9966], ["Si", 0.8936, 0.3151, 0.003], ["Si", 0.798, 0.6007, 0.0016], ["Si", 0.1052, 0.6639, 0.9954], ["O", 0.9203, 0.2051, 0.6058], ["O", 0.0658, 0.4908, 0.5257], ["Si", 0.9294, 0.1103, 0.6471], ["Si", 0.2161, 0.839, 0.4806], ["O", 0.2085, 0.758, 0.6708], ["Si", 0.1436, 0.8308, 0.7122], ["O", 0.1621, 0.5176, 0.9763], ["O", 0.6843, 0.7612, 0.8458], ["O", 0.6718, 0.5258, 0.635], ["O", 0.9948, 0.4443, 0.8181], ["O", 0.8238, 0.153, 0.6833], ["Si", 0.3669, 0.7183, 0.6618], ["O", 0.1651, 0.2864, 0.5761], ["O", 0.1892, 0.6119, 0.5854], ["O", 0.1488, 0.0573, 0.4236], ["O", 0.8257, 0.9713, 0.8234], ["O", 0.0053, 0.2247, 0.5238], ["O", 0.4826, 0.4186, 0.4505], ["O", 0.1678, 0.8782, 0.8914], ["Si", 0.3059, 0.7095, 0.7869], ["O", 0.0184, 0.967, 0.9529], ["O", 0.4837, 0.8093, 0.8943], ["O", 0.3387, 0.8416, 0.8128], ["O", 0.5049, 0.4652, 0.7144], ["O", 0.2127, 0.9839, 0.7135], ["Si", 0.0005, 0.9112, 0.5386], ["O", 0.8446, 0.4567, 0.9765], ["Si", 0.5183, 0.4793, 0.6215], ["Si", 0.6867, 0.0929, 0.7061], ["Si", 0.873, 0.6823, 0.7135], ["O", 0.3443, 0.8838, 0.4503], ["O", 0.448, 0.1498, 0.4242], ["O", 0.4373, 0.818, 0.6264], ["Si", 0.0388, 0.1749, 0.5717], ["O", 0.6694, 0.5609, 0.4257], ["O", 0.9147, 0.5449, 0.5925], ["O", 0.0826, 0.0136, 0.5703], ["Si", 0.0358, 0.8468, 0.9197], ["Si", 0.2458, 0.1058, 0.6794], ["O", 0.6722, 0.5995, 0.9122], ["O", 0.268, 0.3149, 0.5009], ["O", 0.5913, 0.1201, 0.8149], ["Si", 0.1306, 0.3377, 0.5283], ["O", 0.3141, 0.2466, 0.6991], ["Si", 0.7447, 0.088, 0.798], ["Si", 0.4242, 0.5071, 0.8159], ["O", 0.4577, 0.7308, 0.7036], ["O", 0.3541, 0.1144, 0.8496], ["Si", 0.8473, 0.3643, 0.8288], ["O", 0.0752, 0.9258, 0.4935], ["Si", 0.0402, 0.598, 0.5636], ["O", 0.4983, 0.5682, 0.855], ["O", 0.0921, 0.1249, 0.6599], ["O", 0.8357, 0.2257, 0.8011], ["Si", 0.5874, 0.6877, 0.8801], ["Si", 0.3432, 0.4401, 0.4766], ["Si", 0.91, 0.5671, 0.7947], ["O", 0.6523, 0.0151, 0.9773], ["Si", 0.5059, 0.9711, 0.6372], ["O", 0.4994, 0.5108, 0.5737], ["Si", 0.7676, 0.9197, 0.5939], ["O", 0.7407, 0.2481, 0.4248], ["O", 0.4424, 0.6758, 0.9766], ["O", 0.3592, 0.5682, 0.5063], ["O", 0.3477, 0.9545, 0.9759], ["O", 0.5794, 0.2159, 0.7137], ["O", 0.2413, 0.4703, 0.4389], ["O", 0.9448, 0.1825, 0.9776], ["O", 0.0574, 0.7188, 0.9504], ["O", 0.2516, 0.2425, 0.977], ["O", 0.365, 0.0582, 0.646], ["Hf", 0.3599, 0.66, 0.5589], ["O", 0.976, 0.8201, 0.7151], ["O", 0.675, 0.2457, 0.9556], ["O", 0.6147, 0.9935, 0.5991], ["O", 0.5826, 0.8596, 0.4267], ["O", 0.4364, 0.3473, 0.8062], ["O", 0.2895, 0.815, 0.5248], ["O", 0.2687, 0.5706, 0.8123], ["O", 0.4686, 0.6265, 0.7751], ["O", 0.2058, 0.7385, 0.7496], ["O", 0.1583, 0.7215, 0.4488], ["O", 0.7605, 0.4914, 0.8041], ["O", 0.9999, 0.7491, 0.548], ["Si", 0.478, 0.2166, 0.8379], ["Si", 0.4681, 0.3155, 0.6929], ["O", 0.528, 0.29, 0.8786], ["O", 0.8584, 0.9549, 0.4248], ["O", 0.7554, 0.7469, 0.9786], ["O", 0.9423, 0.5759, 0.7454], ["O", 0.8377, 0.9526, 0.5489], ["Si", 0.549, 0.6188, 0.7284], ["Hf", 0.6506, 0.3912, 0.9151], ["Hf", 0.3429, 0.9228, 0.868], ["O", 0.4946, 0.331, 0.6434], ["O", 0.9268, 0.7203, 0.8136], ["O", 0.0205, 0.3412, 0.4255], ["O", 0.8813, 0.6438, 0.6656], ["O", 0.4969, 0.4304, 0.9577], ["Si", 0.8377, 0.821, 0.8438], ["O", 0.6041, 0.9792, 0.678], ["O", 0.8094, 0.3474, 0.8758], ["O", 0.9305, 0.6441, 0.4255], ["Si", 0.8033, 0.6178, 0.6224], ["O", 0.874, 0.9612, 0.6311], ["O", 0.9065, 0.8292, 0.889], ["O", 0.7306, 0.0332, 0.7504], ["O", 0.7448, 0.7559, 0.6003], ["O", 0.7063, 0.6747, 0.727], ["O", 0.391, 0.5697, 0.6422]]}, "structure_after_r2scan": {"lattice_angstrom": [[8.708, 4.354, 0.0], [-4.354, 8.708, 0.0], [0.0, 0.0, 32.405]], "sites_fractional": [["Si", 0.0041, 0.0024, 0.401], ["Si", 0.2999, 0.1009, 0.4014], ["Si", 0.1627, 0.3941, 0.4015], ["Si", 0.5285, 0.4967, 0.407], ["Si", 0.4297, 0.8263, 0.4081], ["Si", 0.7181, 0.9054, 0.3999], ["Si", 0.596, 0.1989, 0.401], ["Si", 0.8838, 0.2949, 0.3999], ["Si", 0.8014, 0.6014, 0.398], ["Si", 0.0789, 0.6908, 0.4053], ["C", 0.2452, 0.2535, 0.3704], ["C", 0.3554, 0.9511, 0.3696], ["C", 0.4474, 0.6514, 0.3773], ["C", 0.5493, 0.3521, 0.3693], ["C", 0.6525, 0.0515, 0.3683], ["C", 0.7547, 0.7531, 0.367], ["C", 0.8457, 0.4477, 0.3671], ["C", 0.9476, 0.1486, 0.3681], ["C", 0.054, 0.8469, 0.3708], ["C", 0.1392, 0.5504, 0.3697], ["Si", 0.0984, 0.1997, 0.3354], ["Si", 0.2037, 0.8976, 0.3367], ["Si", 0.2982, 0.6004, 0.3389], ["Si", 0.3976, 0.3029, 0.3365], ["Si", 0.502, 0.0008, 0.3353], ["Si", 0.599, 0.7011, 0.3369], ["Si", 0.6971, 0.3992, 0.3347], ["Si", 0.7999, 0.1001, 0.3348], ["Si", 0.9041, 0.8006, 0.335], ["Si", 0.9962, 0.4996, 0.3346], ["C", 0.15, 0.05, 0.3023], ["C", 0.45, 0.15, 0.3023], ["C", 0.35, 0.45, 0.3023], ["C", 0.65, 0.55, 0.3023], ["C", 0.55, 0.85, 0.3023], ["C", 0.85, 0.95, 0.3023], ["C", 0.75, 0.25, 0.3023], ["C", 0.05, 0.35, 0.3023], ["C", 0.95, 0.65, 0.3023], ["C", 0.25, 0.75, 0.3023], ["Si", 0.0, 0.0, 0.2687], ["Si", 0.3, 0.1, 0.2687], ["Si", 0.2, 0.4, 0.2687], ["Si", 0.5, 0.5, 0.2687], ["Si", 0.4, 0.8, 0.2687], ["Si", 0.7, 0.9, 0.2687], ["Si", 0.6, 0.2, 0.2687], ["Si", 0.9, 0.3, 0.2687], ["Si", 0.8, 0.6, 0.2687], ["Si", 0.1, 0.7, 0.2687], ["C", 0.25, 0.25, 0.2351], ["C", 0.35, 0.95, 0.2351], ["C", 0.45, 0.65, 0.2351], ["C", 0.55, 0.35, 0.2351], ["C", 0.65, 0.05, 0.2351], ["C", 0.75, 0.75, 0.2351], ["C", 0.85, 0.45, 0.2351], ["C", 0.95, 0.15, 0.2351], ["C", 0.05, 0.85, 0.2351], ["C", 0.15, 0.55, 0.2351], ["Si", 0.1, 0.2, 0.2015], ["Si", 0.2, 0.9, 0.2015], ["Si", 0.3, 0.6, 0.2015], ["Si", 0.4, 0.3, 0.2015], ["Si", 0.5, 1.0, 0.2015], ["Si", 0.6, 0.7, 0.2015], ["Si", 0.7, 0.4, 0.2015], ["Si", 0.8, 0.1, 0.2015], ["Si", 0.9, 0.8, 0.2015], ["Si", 1.0, 0.5, 0.2015], ["C", 0.15, 0.05, 0.168], ["C", 0.45, 0.15, 0.168], ["C", 0.35, 0.45, 0.168], ["C", 0.65, 0.55, 0.168], ["C", 0.55, 0.85, 0.168], ["C", 0.85, 0.95, 0.168], ["C", 0.75, 0.25, 0.168], ["C", 0.05, 0.35, 0.168], ["C", 0.95, 0.65, 0.168], ["C", 0.25, 0.75, 0.168], ["Si", 0.0, 0.0, 0.1344], ["Si", 0.3, 0.1, 0.1344], ["Si", 0.2, 0.4, 0.1344], ["Si", 0.5, 0.5, 0.1344], ["Si", 0.4, 0.8, 0.1344], ["Si", 0.7, 0.9, 0.1344], ["Si", 0.6, 0.2, 0.1344], ["Si", 0.9, 0.3, 0.1344], ["Si", 0.8, 0.6, 0.1344], ["Si", 0.1, 0.7, 0.1344], ["C", 0.25, 0.25, 0.1008], ["C", 0.35, 0.95, 0.1008], ["C", 0.45, 0.65, 0.1008], ["C", 0.55, 0.35, 0.1008], ["C", 0.65, 0.05, 0.1008], ["C", 0.75, 0.75, 0.1008], ["C", 0.85, 0.45, 0.1008], ["C", 0.95, 0.15, 0.1008], ["C", 0.05, 0.85, 0.1008], ["C", 0.15, 0.55, 0.1008], ["Si", 0.0991, 0.1995, 0.0677], ["Si", 0.1953, 0.8992, 0.0661], ["Si", 0.2995, 0.5993, 0.067], ["Si", 0.4054, 0.3002, 0.0661], ["Si", 0.5017, 0.0008, 0.0674], ["Si", 0.5986, 0.698, 0.0678], ["Si", 0.6957, 0.3996, 0.0669], ["Si", 0.8016, 0.0995, 0.0679], ["Si", 0.905, 0.7995, 0.0662], ["Si", 0.0014, 0.4995, 0.068], ["C", 0.1474, 0.0512, 0.0325], ["C", 0.4582, 0.1502, 0.0311], ["C", 0.3539, 0.45, 0.0336], ["C", 0.6451, 0.5503, 0.0327], ["C", 0.5487, 0.8481, 0.036], ["C", 0.8562, 0.9511, 0.0327], ["C", 0.749, 0.2485, 0.0354], ["C", 0.0503, 0.3503, 0.0355], ["C", 0.9541, 0.6457, 0.0326], ["C", 0.2434, 0.7488, 0.032], ["Si", 0.9917, 0.0325, 0.9975], ["Si", 0.3022, 0.0993, 0.0015], ["Si", 0.2064, 0.3836, 0.0032], ["Si", 0.488, 0.5246, 0.9971], ["Si", 0.3962, 0.8112, 0.0027], ["Si", 0.7034, 0.8851, 0.0041], ["Si", 0.6238, 0.1699, 0.9976], ["Si", 0.8939, 0.3136, 0.0039], ["Si", 0.7984, 0.6004, 0.002], ["Si", 0.1081, 0.6641, 0.9973], ["O", 0.9486, 0.1801, 0.6068], ["O", 0.0743, 0.4593, 0.5266], ["Si", 0.9579, 0.0878, 0.6484], ["Si", 0.2265, 0.82, 0.48], ["O", 0.2318, 0.744, 0.6715], ["Si", 0.1672, 0.8128, 0.7134], ["O", 0.1614, 0.5175, 0.9773], ["O", 0.7055, 0.7568, 0.8449], ["O", 0.6902, 0.5088, 0.639], ["O", 0.0162, 0.4366, 0.8215], ["O", 0.852, 0.1333, 0.6842], ["Si", 0.3895, 0.7013, 0.663], ["O", 0.1893, 0.2559, 0.5731], ["O", 0.202, 0.5819, 0.5863], ["O", 0.1504, 0.0537, 0.4239], ["O", 0.8585, 0.9635, 0.8239], ["O", 0.018, 0.1923, 0.5245], ["O", 0.4914, 0.4134, 0.4505], ["O", 0.185, 0.8787, 0.8935], ["Si", 0.3278, 0.6913, 0.7877], ["O", 0.0211, 0.9717, 0.952], ["O", 0.5025, 0.801, 0.8936], ["O", 0.3556, 0.8245, 0.8137], ["O", 0.5284, 0.4475, 0.7158], ["O", 0.2381, 0.9652, 0.716], ["Si", 0.0178, 0.8835, 0.5398], ["O", 0.8429, 0.4544, 0.9768], ["Si", 0.5381, 0.465, 0.6231], ["Si", 0.7144, 0.0769, 0.7075], ["Si", 0.897, 0.6636, 0.7146], ["O", 0.3503, 0.8743, 0.4509], ["O", 0.4485, 0.1494, 0.4241], ["O", 0.4652, 0.8007, 0.6292], ["Si", 0.0621, 0.145, 0.5716], ["O", 0.6707, 0.5608, 0.4257], ["O", 0.9281, 0.52, 0.5937], ["O", 0.1037, 0.983, 0.5719], ["Si", 0.0501, 0.8482, 0.921], ["Si", 0.2725, 0.0867, 0.682], ["O", 0.696, 0.5975, 0.912], ["O", 0.2702, 0.2821, 0.495], ["O", 0.6237, 0.1123, 0.8183], ["Si", 0.1422, 0.3071, 0.526], ["O", 0.3391, 0.2282, 0.7015], ["Si", 0.7745, 0.0804, 0.7998], ["Si", 0.4494, 0.4921, 0.8169], ["O", 0.4793, 0.7121, 0.7049], ["O", 0.3807, 0.1009, 0.8489], ["Si", 0.8689, 0.3551, 0.8312], ["O", 0.0878, 0.9059, 0.4949], ["Si", 0.0536, 0.5687, 0.564], ["O", 0.5237, 0.5597, 0.8549], ["O", 0.1202, 0.1022, 0.6613], ["O", 0.8643, 0.2189, 0.8021], ["Si", 0.61, 0.6825, 0.8796], ["Si", 0.3482, 0.414, 0.4746], ["Si", 0.9326, 0.5557, 0.7964], ["O", 0.6505, 0.0142, 0.9779], ["Si", 0.5341, 0.9518, 0.6404], ["O", 0.5247, 0.5017, 0.5756], ["Si", 0.7917, 0.8984, 0.5969], ["O", 0.7418, 0.2473, 0.4247], ["O", 0.4416, 0.6759, 0.9773], ["O", 0.3573, 0.5244, 0.5106], ["O", 0.3474, 0.9537, 0.977], ["O", 0.607, 0.2007, 0.713], ["O", 0.2487, 0.4598, 0.4384], ["O", 0.9428, 0.181, 0.9784], ["O", 0.0687, 0.724, 0.9524], ["O", 0.2522, 0.2422, 0.9777], ["O", 0.3942, 0.0397, 0.6494], ["Hf", 0.3705, 0.632, 0.5585], ["O", 0.9994, 0.8021, 0.7161], ["O", 0.6719, 0.242, 0.9559], ["O", 0.6424, 0.9776, 0.6026], ["O", 0.5849, 0.8586, 0.4265], ["O", 0.4645, 0.3335, 0.8058], ["O", 0.3011, 0.7838, 0.5237], ["O", 0.2929, 0.5526, 0.8133], ["O", 0.4915, 0.6112, 0.7759], ["O", 0.2278, 0.7168, 0.7502], ["O", 0.1661, 0.708, 0.4477], ["O", 0.7826, 0.4814, 0.8057], ["O", 0.0163, 0.7207, 0.5482], ["Si", 0.5039, 0.2062, 0.8391], ["Si", 0.4918, 0.2988, 0.6938], ["O", 0.5418, 0.2876, 0.8794], ["O", 0.8595, 0.9537, 0.4249], ["O", 0.7553, 0.7467, 0.9794], ["O", 0.9657, 0.559, 0.7471], ["O", 0.8575, 0.9276, 0.5514], ["Si", 0.5725, 0.6014, 0.7294], ["Hf", 0.6638, 0.3894, 0.9167], ["Hf", 0.3595, 0.9121, 0.8683], ["O", 0.5131, 0.3153, 0.6441], ["O", 0.9491, 0.7107, 0.8136], ["O", 0.0218, 0.3404, 0.4255], ["O", 0.9073, 0.6204, 0.6672], ["O", 0.5076, 0.4375, 0.9566], ["Si", 0.8608, 0.8124, 0.8439], ["O", 0.6325, 0.9581, 0.6813], ["O", 0.8242, 0.3371, 0.8774], ["O", 0.932, 0.6446, 0.4256], ["Si", 0.8232, 0.5961, 0.6248], ["O", 0.9014, 0.9378, 0.6334], ["O", 0.9265, 0.8187, 0.8891], ["O", 0.7567, 0.0241, 0.7526], ["O", 0.7647, 0.7361, 0.6042], ["O", 0.7297, 0.6581, 0.7276], ["O", 0.4082, 0.5516, 0.6439]]}, "definitions": "The barrier for holes is the channel's valence edge less the insulator's, and that for electrons is the insulator's conduction edge less the channel's. By our own rule, the glass's valence edge passes over one filled level for every 20 anions, which in oxides usually puts it 0.2 to 0.7 eV under the highest, and with nitrogen can put it further. Its conduction edge passes over up to as many empty levels that are spread over fewer than ten atoms.", "run_times": ["r²SCAN and HSE06 on the channel's crystal in our DFT code (8 atoms): 9 s on 16 vCPUs (AMD EPYC).", "melt, quench and vibrations of the glass with PET-MAD, 6 runs (114 atoms): 2,569 to 2,647 s each on 4 vCPUs (AMD EPYC).", "r²SCAN relaxation of the glass in our DFT code, 6 runs (114 atoms): 123 to 323 s each on 16 vCPUs (AMD EPYC, Intel Xeon).", "levels of the glass in our DFT code, once with HSE06 and twice with dielectric-dependent PBE0, 6 runs (114 atoms): 223 to 369 s each on 16 vCPUs (AMD EPYC, Intel Xeon).", "melt and quench of the insulator on the channel with PET-MAD, 10 runs (240 atoms): 1,076 to 1,495 s each on 16 vCPUs (AMD EPYC).", "r²SCAN relaxation of the stack in our DFT code, 10 runs (240 atoms): 80 to 265 s each on 16 vCPUs (AMD EPYC, Intel Xeon)."]}